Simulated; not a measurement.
{"formula": "WFe3Al2", "space_group": "P4/mmm", "property": "magnetic ground state among collinear orders", "method": {"name": "r²SCAN", "program": "dft", "known_error": "On metals of V to Ni other than oxides and halides in our tests, it told rightly whether a magnet has a net moment or is an antiferromagnet in 82 of 96, made strong magnets' net moments 14% too large on average, and gave moments to 13 of 22 that have no magnetic order. Its competing phases and elements may have used any of our builds. Put on one zero, their energies agreed within 0.13 meV per atom in nine of ten, but about one magnetic run in fifty ended in another state."}, "notes": ["The moments are spins alone, and a site's is that within a sphere whose radius is about 0.4 of its atom's shortest bond.", "A label such as Fe1 counts that element's sites, in the structure's order.", "The values with spin–orbit coupling rest on a further run, with no atom moved and the spins started along c. All the others leave it out.", "r²SCAN puts the magnetic metals Cr, Fe and Co too low in energy beside many of their compounds, so one that has been made can seem unstable, most of all where that element is among its competing phases.", "Plain r²SCAN's moments in the antiferromagnetic metals that we tested were about right where the measured ones are large, but 1 to 2 μB too high where those are about 2 μB or less. Plain r²SCAN also gives moments, small or large, to many metals that have no magnetic order."], "caution": "Some of these results are doubtful; see the notes after them.", "values": {"magnetic_order": "antiferromagnetic", "kind_of_order_is_decided_in_this_method": true, "net_moment_μB_per_formula_unit": 0.0, "site_moments_μB": {"Fe1": [2.11, -2.11], "Fe2": [2.2, -2.2]}, "with_spin_orbit": {"sizes_of_spin_moments_μB": {"Fe": 2.16}}, "without_it_on_the_same_k_points": {"sizes_of_spin_moments_μB": {"Fe": 2.17}}, "list_of_orders": [{"order": "the ground state's order (spins opposed in none of the Fe1–Fe2 pairs at 2.87 Å, all of the Fe1–Fe1 pairs at 2.96 Å and all of the Fe2–Fe2 pairs at 3.06 Å)", "energy_meV_per_magnetic_atom": -184}, {"order": "spins opposed in none of the Fe1–Fe2 pairs at 2.87 Å, all of the Fe1–Fe1 pairs at 2.96 Å and none of the Fe2–Fe2 pairs at 3.06 Å", "energy_meV_per_magnetic_atom": -166}, {"order": "spins opposed in all of the Fe1–Fe2 pairs at 2.87 Å, all of the Fe1–Fe1 pairs at 2.96 Å and all of the Fe2–Fe2 pairs at 3.06 Å (1.1 to 2.1 μB on Fe)", "energy_meV_per_magnetic_atom": -143}, {"order": "parallel spins", "energy_meV_per_magnetic_atom": 0}]}, "structure": {"cell": {"a": 2.958, "c": 8.795}, "sites": [["W", "1a", 0, 0, 0], ["Fe", "1d", 0.5, 0.5, 0.5], ["Fe", "2h", 0.5, 0.5, 0.1742], ["Al", "2g", 0, 0, 0.3381]], "relaxed_in": "r²SCAN", "starting_structure": "a calculated one from the Alexandria database"}, "ground_state": {"method": "r²SCAN", "program": "dft", "energy_above_hull_meV_per_atom": 105}, "notes_on_the_results": {"notes": ["By their coarse meshes of k-points, the list's energies can be several meV off.", "Spins are parallel out to 2.87 Å, and opposed in all of the Fe1–Fe1 pairs at 2.96 Å and in all of the Fe2–Fe2 pairs at 2.96 Å.", "This is the lowest state found from 25 collinear starts. The list's distances and energies, per Fe, are from rougher runs with fewer k-points, on one structure close to the final one. With the two compared states relaxed and with the full k-points, this state lies 136 meV per Fe below the state that parallel spins led to. Some spins of a parallel start turned over by themselves, so there is no relaxed parallel state to compare with. The list leaves out further states, from −30 up."]}}